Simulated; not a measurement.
{"formula": "TaNb", "space_group": "P2_1/m", "property": "electric field gradients and quadrupole couplings", "method": {"name": "r²SCAN", "program": "dft", "known_error": "In our tests on 74 crystals, 83 quadrupole couplings of various elements lay typically 10% from the measured ones, and within 25% four times in five, though small ones can be far off."}, "notes": ["The gradients are for atoms at rest. Vzz is the tensor's principal value of largest size. A coupling is the size of eQVzz/h, for the isotope's tabulated quadrupole moment Q (Stone, IAEA, INDC(NDS)-0833, 2021).", "Spin–orbit coupling is left out, which can move the gradients at and beside Ta. In our tests it moved some heavy elements' by next to nothing, and Bi's in Bi₂Se₃ by over half."], "caution": "Some of these results are doubtful; see the notes after them.", "structure": {"cell": {"a": 2.867, "b": 4.663, "c": 5.485, "beta": 100.18}, "sites": [["Ta", "2e", 0.1412, 0.25, 0.3763], ["Nb", "2e", 0.613, 0.25, 0.8756]], "relaxed_in": "r²SCAN", "starting_structure": "a calculated one from the Alexandria database"}, "values": {"sites": {"Ta": {"Vzz_1e21_V_per_m2": 3.74, "asymmetry": 0.59, "isotope": "181Ta", "quadrupole_coupling_size_MHz": 286, "highest_NQR_line_MHz": 59.2}, "Nb": {"Vzz_1e21_V_per_m2": -1.26, "asymmetry": 0.22, "Vzz_axis": "towards a neighbouring Ta", "isotope": "93Nb", "quadrupole_coupling_size_MHz": 9.77, "highest_NQR_line_MHz": 1.62}}}, "ground_state": {"method": "r²SCAN", "program": "dft", "energy_above_hull_meV_per_atom": 3, "magnetic_order": "none"}, "notes_on_the_results": {"notes": ["By Löwdin's projections, Nb's d orbitals hold 4.40 electrons, and dxy + dx²−y² − (dxz + dyz)/2 − dz² is 0.00, with z along the axis of Vzz. These counts move charge from anions to cations, so they compare only between sites with like neighbours, and to about 0.03 electron. A positive imbalance makes Vzz more positive, but uneven p orbitals, which aren't counted, often outweigh it.", "At Ta, a coarser mesh of k-points may change the gradient by up to a quarter, or by 0.04 × 10²¹ V/m² where it is small."]}, "run_times": {"this_property": ["r²SCAN single point with electric field gradients, 2 runs (4 atoms): 31 s (14,400 k-points) and 38 s (5,488 k-points) on 16 vCPUs.", "r²SCAN single point (4 atoms, 2,880 k-points): 10 s on 16 vCPUs (AMD EPYC).", "Together these used 21 vCPU-minutes."]}}